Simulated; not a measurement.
{"formula": "Y2Sc3Ga4", "space_group": "P2_1/c", "property": "magnetic ground state among collinear orders", "method": {"name": "r²SCAN", "program": "dft", "known_error": "On metals with no moment on V to Ni or in an f shell in our tests, it told rightly whether a magnet has a net moment or is an antiferromagnet in 4 of 7, gave moments to 7 of 18 that have no magnetic order, and made weak magnets' moments several times too large. Its competing phases and elements may have used any of our builds. Put on one zero, their energies agreed within 0.13 meV per atom in nine of ten, but about one magnetic run in fifty ended in another state."}, "values": {"magnetic_order": "none", "kind_of_order_is_decided_in_this_method": true, "net_moment_μB_per_formula_unit": 0.0}, "structure": {"cell": {"a": 7.565, "b": 7.545, "c": 7.257, "beta": 107.8}, "sites": [["Y", "4e", 0.3047, 0.1773, 0.4263], ["Sc", "2a", 0, 0, 0], ["Sc", "4e", 0.2531, 0.6768, 0.252], ["Ga", "4e", 0.0038, 0.1212, 0.6259], ["Ga", "4e", 0.4211, 0.5331, 0.6346]], "relaxed_in": "r²SCAN", "starting_structure": "a calculated one from the Alexandria database"}, "ground_state": {"method": "r²SCAN", "program": "dft", "energy_above_hull_meV_per_atom": 0}, "notes_on_the_results": {"notes": ["No lower state came from starting with parallel or opposed spins."]}}